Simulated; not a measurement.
{"formula": "La2ScMgO", "space_group": "P4/mmm", "property": "orbital make-up of the electronic states", "method": {"name": "r²SCAN, with Löwdin's projections of the states", "program": "our DFT code", "known_error": "In our tests on 61 crystals, our DFT code and VASP agreed within 0.05 eV on a centre and 1 point on a share nine times in ten, but another choice of orbitals often changes a share by 10 to 60% of itself, and typically moves a centre by 0.1 eV, or by 0.3 for an early metal's d and 0.7 for a metal's p."}, "notes": ["Our DFT code projects the states on free atoms' orbitals, made orthogonal by Löwdin's method, and our own script averages over energy, so counts and shares are approximate.", "A shell's centre is the mean energy of the middle 80% of its filled states, over all its element's atoms, and its marks are the means around their 10% and 90% points. Its count includes its share of the bonds, so a formally empty shell has one too.", "What a shell has below the lowest energy that is counted, as in the 2s bands of N, O and F, is left out, so its count can be short.", "Energies are from the Fermi level, and states are counted down to −12 eV. A shell may have gaps between its marks, so its centre is a mean and needn't be a level. Weight in a distant band can pull a mark far out, and the centre too.", "Densities of states are of both spins, and are converged to about 5%, except beside narrow peaks and in dips. Those at the Fermi level are averaged over about 0.1 eV, so beside a steep edge they take in its tail.", "The rest of the states lies in shells that aren't named, such as most elements' outer s, or in no orbital, as between the atoms. Most metals' empty p shells aren't projected on, so their neighbours' counts and shares take in part of that weight.", "The d shells of La and Sc are wide enough to take in part of the neighbours' states, so their weight in the filled states and at the Fermi level can be too high.", "The f shell of La is empty in the free atom, so its count is mixed in from other states, and its weight in the filled states and at the Fermi level depends much on the projection."], "values": {"filled_shells": {"La 5d": {"electrons_per_atom": 2.5, "centre_eV": -1.23, "lower_mark_eV": -4.1, "upper_mark_eV": -0.2}, "La 4f": {"electrons_per_atom": 0.1, "centre_eV": -1.33, "lower_mark_eV": -5.4, "upper_mark_eV": -0.1}, "Sc 3d": {"electrons_per_atom": 1.5, "centre_eV": -1.99, "lower_mark_eV": -6.1, "upper_mark_eV": -0.2}, "O 2p": {"electrons_per_atom": 4.8, "centre_eV": -5.64, "lower_mark_eV": -6.5, "upper_mark_eV": -5.0}}, "states_at_the_fermi_level_per_eV_per_atom": 0.99, "mean_states_per_eV_per_atom_in_ranges_from_the_fermi_level": {"−1.5 to 0 eV": 0.73, "−0.3 to 0 eV": 0.87, "0 to 0.3 eV": 0.83, "0 to 1.5 eV": 0.99}, "shares_at_the_fermi_level_percent": {"La 5d": 56, "Sc 3d": 25, "La 4f": 6, "the rest": 11}, "states_at_the_fermi_level_per_eV_per_atom_of_its_element": {"La 5d": 1.4, "La 4f": 0.16, "Sc 3d": 1.26, "O 2p": 0.019}}, "structure": {"cell": {"a": 5.402, "c": 4.175}, "sites": [["La", "2e", 0, 0.5, 0.5], ["Sc", "1a", 0, 0, 0], ["Mg", "1c", 0.5, 0.5, 0], ["O", "1b", 0, 0, 0.5]], "relaxed_in": "r²SCAN", "starting_structure": "a calculated one from the Alexandria database"}, "ground_state": {"method": "r²SCAN", "program": "our DFT code", "energy_above_hull_meV_per_atom": 20, "magnetic_order": "none"}, "notes_on_the_results": {"notes": ["Within 1.5 eV of the Fermi level the density of states, per eV and atom and averaged over about 0.1 eV, is highest (1.52) at +1.00 eV. Within 1.5 eV of the Fermi level it is lowest (0.54) at −0.50 eV."]}, "run_times": {"this_property": ["Our DFT code, r²SCAN single point with density of states (5 atoms, 441 k-points, 2,304-point k-mesh for the density of states): 27 s on 4 vCPUs (AMD EPYC)."]}}